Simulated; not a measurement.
{"material": "amorphous Dy₀.₉Si₀.₁O₁.₅₅ on 4H-SiC", "family": "amorphous insulators on GaN and silicon carbide", "design": {"channel": "4H-SiC", "host": "Dy", "guest": "Si", "share": 0.1, "nitrogen": 0}, "what": "one periodic stack of amorphous Dy₀.₉Si₀.₁O₁.₅₅ and 4H-SiC(0001), with two interfaces", "formula": "Dy32C120H24O68Si124", "method": "Quenched from the melt with the learned potential PET-MAD, and partly relaxed in r²SCAN (our DFT code) with the channel's inner planes held. The barriers use this stack's line-up, HSE06 edges for the channel, and dielectric-dependent PBE0 edges for the vibrating glass. The channel is two mirrored halves, whose backs are capped with hydrogen and face each other across a gap.", "check_against_measurements": {"summary": "Barriers for holes were compared with 18 photoemission values from three groups, mostly of simple oxides on GaN. A change of insulator within one group's values was 0.63 eV off, against 1.03 eV for predicting no change, but among the metal oxides alone it was hardly better than predicting no change. Barriers for electrons failed the same check (1.6 eV off, no better than no change), and oxynitrides, the interface's own dipole and the other properties are unchecked.", "properties": {"barrier for holes": {"bar": "missed, with an error in a change of 0.63 eV, where 0.5 was allowed and predicting no change gives 1.03", "least_change_taken_as_resolved": "0.65 eV"}}, "failed": {"barrier for electrons": "an error in a change of 1.63 eV, against a bar of 0.50 and 1.60 for predicting no change"}}, "known_limit": "Against 12 measured cases on GaN and SiC, ten of this method's conduction edges were within about 0.8 eV, as often high as low. MgO's was about 3 eV too low, and that of an oxide of Al and Ti 1.5 eV too high. So a change in the barrier for electrons between insulators was no better than predicting none. Where our DFT code holds a lanthanide's 4f shell in the core, it uses pslibrary's PAW files with an added f projector. That projector was set by agreement with VASP, so a repeat in VASP isn't wholly independent.", "caveats": ["The learned potential treated Dy as Y. DFT has Dy with its 4f shell in the core, so the edges leave out any 4f levels.", "By our own rule, a cell is partly crystallised if its cations' strongest Bragg peak is over half a perfect crystal's. Glassy ones have 0.15 to 0.4 of it, and some lie between.", "The hybrid's gaps of these glasses can miss those of real films by about 2 eV either way. Silica's is 9.9 eV against a measured 8.9 (Afanas'ev and Stesmans, 2000), and MgO's barriers on GaN are 2.3 eV for holes and 0.1 for electrons, against a measured 1.2 and 2.8 (Supardan and colleagues, 2019)."], "quench_ps": 13.8, "partly_crystallised": false, "strongest_bragg_peak_of_the_cations": 0.397, "barriers_ev": {"electrons": -0.097, "holes": 2.585}, "r2scan_gap_at_one_k_point_ev": 2.254, "largest_force_left_ev_angstrom": 0.07, "structure_from_learned_potential": {"lattice_angstrom": [[9.228, 5.328, 0.0], [-9.228, 5.328, 0.0], [0.0, 0.0, 45.071]], "sites_fractional": [["Si", 0.0027, 0.5058, 0.6091], ["Si", 0.1694, 0.8438, 0.6088], ["Si", 0.0039, 0.0075, 0.6059], ["Si", 0.1725, 0.337, 0.6065], ["Si", 0.3372, 0.6695, 0.6093], ["Si", 0.3296, 0.1664, 0.6056], ["Si", 0.5041, 0.5113, 0.608], ["Si", 0.6723, 0.8442, 0.6069], ["Si", 0.5017, 0.0041, 0.6091], ["Si", 0.6629, 0.3357, 0.6106], ["Si", 0.8394, 0.6706, 0.6077], ["Si", 0.8398, 0.1765, 0.6086], ["C", 0.1709, 0.6744, 0.5963], ["C", 0.3361, 0.0031, 0.5936], ["C", 0.1682, 0.1706, 0.5918], ["C", 0.3378, 0.5067, 0.5937], ["C", 0.5009, 0.8364, 0.5945], ["C", 0.4986, 0.3393, 0.5952], ["C", 0.6717, 0.6736, 0.5945], ["C", 0.8379, 0.0091, 0.5936], ["C", 0.6691, 0.1717, 0.5953], ["C", 0.8332, 0.5003, 0.5949], ["C", 0.0031, 0.8384, 0.5933], ["C", 0.005, 0.3405, 0.5942], ["Si", 0.1676, 0.6683, 0.553], ["Si", 0.3336, 0.9998, 0.552], ["Si", 0.1667, 0.1671, 0.551], ["Si", 0.3344, 0.5014, 0.552], ["Si", 0.4995, 0.8336, 0.5524], ["Si", 0.4999, 0.3347, 0.5525], ["Si", 0.6673, 0.6675, 0.5522], ["Si", 0.834, 0.0019, 0.5519], ["Si", 0.6672, 0.1679, 0.553], ["Si", 0.833, 0.4992, 0.5528], ["Si", 0.0007, 0.8339, 0.5519], ["Si", 0.0002, 0.3344, 0.5524], ["C", 0.1667, 0.5, 0.5383], ["C", 0.3333, 0.8333, 0.5383], ["C", 0.1667, 1.0, 0.5383], ["C", 0.3333, 0.3333, 0.5383], ["C", 0.5, 0.6667, 0.5383], ["C", 0.5, 0.1667, 0.5383], ["C", 0.6667, 0.5, 0.5383], ["C", 0.8333, 0.8333, 0.5383], ["C", 0.6667, 1.0, 0.5383], ["C", 0.8333, 0.3333, 0.5383], ["C", 0.0, 0.6667, 0.5383], ["C", 0.0, 0.1667, 0.5383], ["Si", 0.1667, 0.5, 0.4963], ["Si", 0.3333, 0.8333, 0.4963], ["Si", 0.1667, 1.0, 0.4963], ["Si", 0.3333, 0.3333, 0.4963], ["Si", 0.5, 0.6667, 0.4963], ["Si", 0.5, 0.1667, 0.4963], ["Si", 0.6667, 0.5, 0.4963], ["Si", 0.8333, 0.8333, 0.4963], ["Si", 0.6667, 1.0, 0.4963], ["Si", 0.8333, 0.3333, 0.4963], ["Si", 0.0, 0.6667, 0.4963], ["Si", 0.0, 0.1667, 0.4963], ["C", 0.1667, 0.6667, 0.4823], ["C", 0.3333, 0.0, 0.4823], ["C", 0.1667, 0.1667, 0.4823], ["C", 0.3333, 0.5, 0.4823], ["C", 0.5, 0.8333, 0.4823], ["C", 0.5, 0.3333, 0.4823], ["C", 0.6667, 0.6667, 0.4823], ["C", 0.8333, 0.0, 0.4823], ["C", 0.6667, 0.1667, 0.4823], ["C", 0.8333, 0.5, 0.4823], ["C", 0.0, 0.8333, 0.4823], ["C", 0.0, 0.3333, 0.4823], ["Si", 0.1667, 0.6667, 0.4404], ["Si", 0.3333, 0.0, 0.4404], ["Si", 0.1667, 0.1667, 0.4404], ["Si", 0.3333, 0.5, 0.4404], ["Si", 0.5, 0.8333, 0.4404], ["Si", 0.5, 0.3333, 0.4404], ["Si", 0.6667, 0.6667, 0.4404], ["Si", 0.8333, 0.0, 0.4404], ["Si", 0.6667, 0.1667, 0.4404], ["Si", 0.8333, 0.5, 0.4404], ["Si", 0.0, 0.8333, 0.4404], ["Si", 0.0, 0.3333, 0.4404], ["C", 1.0, 0.5, 0.4266], ["C", 0.1667, 0.8333, 0.4266], ["C", 0.0, 0.0, 0.4266], ["C", 0.1667, 0.3333, 0.4266], ["C", 0.3333, 0.6667, 0.4266], ["C", 0.3333, 0.1667, 0.4266], ["C", 0.5, 0.5, 0.4266], ["C", 0.6667, 0.8333, 0.4266], ["C", 0.5, 1.0, 0.4266], ["C", 0.6667, 0.3333, 0.4266], ["C", 0.8333, 0.6667, 0.4266], ["C", 0.8333, 0.1667, 0.4266], ["Si", 1.0, 0.5, 0.3846], ["Si", 0.1667, 0.8333, 0.3846], ["Si", 0.0, 0.0, 0.3846], ["Si", 0.1667, 0.3333, 0.3846], ["Si", 0.3333, 0.6667, 0.3846], ["Si", 0.3333, 0.1667, 0.3846], ["Si", 0.5, 0.5, 0.3846], ["Si", 0.6667, 0.8333, 0.3846], ["Si", 0.5, 1.0, 0.3846], ["Si", 0.6667, 0.3333, 0.3846], ["Si", 0.8333, 0.6667, 0.3846], ["Si", 0.8333, 0.1667, 0.3846], ["C", 0.1667, 0.6667, 0.3706], ["C", 0.3333, 0.0, 0.3706], ["C", 0.1667, 0.1667, 0.3706], ["C", 0.3333, 0.5, 0.3706], ["C", 0.5, 0.8333, 0.3706], ["C", 0.5, 0.3333, 0.3706], ["C", 0.6667, 0.6667, 0.3706], ["C", 0.8333, 0.0, 0.3706], ["C", 0.6667, 0.1667, 0.3706], ["C", 0.8333, 0.5, 0.3706], ["C", 0.0, 0.8333, 0.3706], ["C", 0.0, 0.3333, 0.3706], ["H", 0.1667, 0.6667, 0.3468], ["H", 0.3333, 0.0, 0.3468], ["H", 0.1667, 0.1667, 0.3468], ["H", 0.3333, 0.5, 0.3468], ["H", 0.5, 0.8333, 0.3468], ["H", 0.5, 0.3333, 0.3468], ["H", 0.6667, 0.6667, 0.3468], ["H", 0.8333, 0.0, 0.3468], ["H", 0.6667, 0.1667, 0.3468], ["H", 0.8333, 0.5, 0.3468], ["H", 0.0, 0.8333, 0.3468], ["H", 0.0, 0.3333, 0.3468], ["Si", 0.0012, 0.4989, 0.9998], ["Si", 0.1572, 0.8243, 0.0008], ["Si", 0.0019, 0.9967, 0.001], ["Si", 0.1655, 0.3289, 0.9987], ["Si", 0.3331, 0.6672, 0.9982], ["Si", 0.331, 0.1587, 0.0005], ["Si", 0.4933, 0.4932, 0.998], ["Si", 0.6695, 0.8348, 0.9991], ["Si", 0.4973, 0.9967, 0.9995], ["Si", 0.6681, 0.34, 0.9995], ["Si", 0.8304, 0.6667, 1.0], ["Si", 0.8317, 0.166, 0.999], ["C", 0.1668, 0.6638, 0.0141], ["C", 0.3294, 0.9923, 0.0139], ["C", 0.1678, 0.1657, 0.014], ["C", 0.3305, 0.4981, 0.0126], ["C", 0.5009, 0.8326, 0.0128], ["C", 0.4973, 0.3305, 0.0133], ["C", 0.6612, 0.6628, 0.0128], ["C", 0.8342, 0.0011, 0.0136], ["C", 0.6647, 0.1672, 0.0125], ["C", 0.8353, 0.5019, 0.0138], ["C", 0.996, 0.8295, 0.0151], ["C", 0.9992, 0.3305, 0.0129], ["Si", 0.1669, 0.6661, 0.0558], ["Si", 0.3327, 0.9985, 0.0559], ["Si", 0.1671, 0.1671, 0.0559], ["Si", 0.3329, 0.4998, 0.0551], ["Si", 0.5, 0.833, 0.0553], ["Si", 0.4996, 0.3332, 0.0555], ["Si", 0.6653, 0.6658, 0.0553], ["Si", 0.8333, 0.0003, 0.0556], ["Si", 0.6663, 0.1668, 0.0553], ["Si", 0.8339, 0.5006, 0.0557], ["Si", 0.9991, 0.8324, 0.0564], ["Si", 0.0, 0.3327, 0.0554], ["C", 0.1667, 0.5, 0.0697], ["C", 0.3333, 0.8333, 0.0697], ["C", 0.1667, 1.0, 0.0697], ["C", 0.3333, 0.3333, 0.0697], ["C", 0.5, 0.6667, 0.0697], ["C", 0.5, 0.1667, 0.0697], ["C", 0.6667, 0.5, 0.0697], ["C", 0.8333, 0.8333, 0.0697], ["C", 0.6667, 1.0, 0.0697], ["C", 0.8333, 0.3333, 0.0697], ["C", 0.0, 0.6667, 0.0697], ["C", 0.0, 0.1667, 0.0697], ["Si", 0.1667, 0.5, 0.1117], ["Si", 0.3333, 0.8333, 0.1117], ["Si", 0.1667, 1.0, 0.1117], ["Si", 0.3333, 0.3333, 0.1117], ["Si", 0.5, 0.6667, 0.1117], ["Si", 0.5, 0.1667, 0.1117], ["Si", 0.6667, 0.5, 0.1117], ["Si", 0.8333, 0.8333, 0.1117], ["Si", 0.6667, 1.0, 0.1117], ["Si", 0.8333, 0.3333, 0.1117], ["Si", 0.0, 0.6667, 0.1117], ["Si", 0.0, 0.1667, 0.1117], ["C", 0.1667, 0.6667, 0.1257], ["C", 0.3333, 0.0, 0.1257], ["C", 0.1667, 0.1667, 0.1257], ["C", 0.3333, 0.5, 0.1257], ["C", 0.5, 0.8333, 0.1257], ["C", 0.5, 0.3333, 0.1257], ["C", 0.6667, 0.6667, 0.1257], ["C", 0.8333, 0.0, 0.1257], ["C", 0.6667, 0.1667, 0.1257], ["C", 0.8333, 0.5, 0.1257], ["C", 0.0, 0.8333, 0.1257], ["C", 0.0, 0.3333, 0.1257], ["Si", 0.1667, 0.6667, 0.1676], ["Si", 0.3333, 0.0, 0.1676], ["Si", 0.1667, 0.1667, 0.1676], ["Si", 0.3333, 0.5, 0.1676], ["Si", 0.5, 0.8333, 0.1676], ["Si", 0.5, 0.3333, 0.1676], ["Si", 0.6667, 0.6667, 0.1676], ["Si", 0.8333, 0.0, 0.1676], ["Si", 0.6667, 0.1667, 0.1676], ["Si", 0.8333, 0.5, 0.1676], ["Si", 0.0, 0.8333, 0.1676], ["Si", 0.0, 0.3333, 0.1676], ["C", 1.0, 0.5, 0.1814], ["C", 0.1667, 0.8333, 0.1814], ["C", 0.0, 0.0, 0.1814], ["C", 0.1667, 0.3333, 0.1814], ["C", 0.3333, 0.6667, 0.1814], ["C", 0.3333, 0.1667, 0.1814], ["C", 0.5, 0.5, 0.1814], ["C", 0.6667, 0.8333, 0.1814], ["C", 0.5, 1.0, 0.1814], ["C", 0.6667, 0.3333, 0.1814], ["C", 0.8333, 0.6667, 0.1814], ["C", 0.8333, 0.1667, 0.1814], ["Si", 1.0, 0.5, 0.2235], ["Si", 0.1667, 0.8333, 0.2235], ["Si", 0.0, 0.0, 0.2235], ["Si", 0.1667, 0.3333, 0.2235], ["Si", 0.3333, 0.6667, 0.2235], ["Si", 0.3333, 0.1667, 0.2235], ["Si", 0.5, 0.5, 0.2235], ["Si", 0.6667, 0.8333, 0.2235], ["Si", 0.5, 1.0, 0.2235], ["Si", 0.6667, 0.3333, 0.2235], ["Si", 0.8333, 0.6667, 0.2235], ["Si", 0.8333, 0.1667, 0.2235], ["C", 0.1667, 0.6667, 0.2374], ["C", 0.3333, 0.0, 0.2374], ["C", 0.1667, 0.1667, 0.2374], ["C", 0.3333, 0.5, 0.2374], ["C", 0.5, 0.8333, 0.2374], ["C", 0.5, 0.3333, 0.2374], ["C", 0.6667, 0.6667, 0.2374], ["C", 0.8333, 0.0, 0.2374], ["C", 0.6667, 0.1667, 0.2374], ["C", 0.8333, 0.5, 0.2374], ["C", 0.0, 0.8333, 0.2374], ["C", 0.0, 0.3333, 0.2374], ["H", 0.1667, 0.6667, 0.2612], ["H", 0.3333, 0.0, 0.2612], ["H", 0.1667, 0.1667, 0.2612], ["H", 0.3333, 0.5, 0.2612], ["H", 0.5, 0.8333, 0.2612], ["H", 0.5, 0.3333, 0.2612], ["H", 0.6667, 0.6667, 0.2612], ["H", 0.8333, 0.0, 0.2612], ["H", 0.6667, 0.1667, 0.2612], ["H", 0.8333, 0.5, 0.2612], ["H", 0.0, 0.8333, 0.2612], ["H", 0.0, 0.3333, 0.2612], ["O", 0.0111, 0.8896, 0.6874], ["Dy", 0.8833, 0.3258, 0.8693], ["Dy", 0.8216, 0.0573, 0.8079], ["O", 0.6771, 0.3592, 0.9635], ["Dy", 0.2676, 0.2009, 0.8024], ["O", 0.6837, 0.8631, 0.6427], ["O", 0.4205, 0.1456, 0.8184], ["O", 0.794, 0.9574, 0.7043], ["O", 0.0193, 0.5022, 0.7061], ["Dy", 0.1817, 0.718, 0.8573], ["O", 0.7248, 0.8299, 0.8347], ["O", 0.9901, 0.4994, 0.8342], ["O", 0.8535, 0.6755, 0.6433], ["O", 0.1983, 0.9186, 0.776], ["Dy", 0.3061, 0.2641, 0.9301], ["Dy", 0.182, 0.5016, 0.9336], ["O", 0.9993, 0.4643, 0.9042], ["Dy", 0.4522, 0.3108, 0.6726], ["O", 0.167, 0.3248, 0.9614], ["O", 0.4272, 0.1538, 0.9081], ["O", 0.1875, 0.3369, 0.6419], ["Dy", 0.6411, 0.8265, 0.74], ["O", 0.7382, 0.8629, 0.903], ["Dy", 0.9776, 0.8209, 0.798], ["O", 0.5042, 0.0627, 0.7538], ["O", 0.8525, 0.1869, 0.6456], ["O", 0.6869, 0.8451, 0.9628], ["O", 0.2535, 0.5341, 0.8536], ["O", 0.2307, 0.1146, 0.6916], ["Dy", 0.6547, 0.9399, 0.8688], ["O", 0.7783, 0.6072, 0.9041], ["Dy", 0.4454, 0.9588, 0.8031], ["O", 0.6021, 0.878, 0.7843], ["O", 0.3433, 0.652, 0.6465], ["O", 0.5385, 0.7302, 0.6915], ["O", 0.1347, 0.807, 0.9646], ["Dy", 0.1544, 0.4755, 0.807], ["O", 0.7099, 0.3876, 0.8532], ["O", 0.2527, 0.2781, 0.8525], ["O", 0.5473, 0.5998, 0.7527], ["O", 0.0364, 0.0487, 0.8111], ["Dy", 0.5527, 0.6454, 0.8054], ["Dy", 0.0533, 0.3616, 0.6731], ["O", 0.8944, 0.1229, 0.8565], ["Dy", 0.2999, 0.9437, 0.9349], ["O", 0.5094, 0.5332, 0.6466], ["Dy", 0.6512, 0.1878, 0.938], ["Dy", 0.8895, 0.0287, 0.9358], ["O", 0.6874, 0.1449, 0.8918], ["O", 0.0441, 0.2528, 0.7166], ["O", 0.5086, 0.2455, 0.7152], ["Si", 0.6141, 0.2086, 0.7352], ["Dy", 0.6517, 0.6613, 0.9349], ["O", 0.5026, 0.0008, 0.6449], ["Dy", 0.7875, 0.3946, 0.8069], ["Dy", 0.7736, 0.7718, 0.6749], ["O", 0.0099, 0.5009, 0.9634], ["Dy", 0.7549, 0.6251, 0.8579], ["O", 0.6715, 0.127, 0.8253], ["Dy", 0.0101, 0.0385, 0.7233], ["Dy", 0.3013, 0.0368, 0.733], ["O", 0.5062, 0.5382, 0.8527], ["Dy", 0.0459, 0.0473, 0.8628], ["Si", 0.427, 0.5998, 0.6699], ["O", 0.2668, 0.7184, 0.8033], ["O", 0.0081, 0.8009, 0.8468], ["O", 0.2032, 0.8204, 0.7151], ["O", 0.1624, 0.867, 0.6459], ["O", 0.7311, 0.591, 0.8043], ["O", 0.9488, 0.6076, 0.7714], ["O", 0.8533, 0.8488, 0.757], ["O", 0.8246, 0.6693, 0.9635], ["Dy", 0.9387, 0.3494, 0.7415], ["O", 0.3301, 0.6708, 0.9619], ["O", 0.8241, 0.1646, 0.9617], ["Si", 0.1445, 0.0043, 0.6627], ["O", 0.0947, 0.1124, 0.9081], ["O", 0.0204, 0.0175, 0.6422], ["O", 0.7229, 0.1794, 0.715], ["O", 0.2289, 0.1871, 0.7525], ["Si", 0.3376, 0.4491, 0.8651], ["Dy", 0.0142, 0.6728, 0.6816], ["O", 0.4936, 0.9981, 0.9622], ["O", 0.7921, 0.615, 0.7037], ["O", 0.0113, 0.9916, 0.9655], ["O", 0.3382, 0.4596, 0.6916], ["O", 0.0125, 0.5137, 0.6453], ["O", 0.3372, 0.4549, 0.9018], ["O", 0.6317, 0.3291, 0.646], ["O", 0.3262, 0.1381, 0.9645], ["O", 0.3356, 0.4319, 0.7943], ["Dy", 0.7491, 0.5798, 0.7492], ["O", 0.4225, 0.9091, 0.8545], ["Dy", 0.1657, 0.705, 0.7562], ["Dy", 0.9619, 0.6311, 0.9313], ["Dy", 0.3057, 0.4176, 0.7423], ["O", 0.3033, 0.1421, 0.6417], ["O", 0.4819, 0.4801, 0.9611], ["O", 0.1708, 0.7681, 0.9039], ["Dy", 0.5181, 0.166, 0.8623], ["Dy", 0.6743, 0.0314, 0.6732], ["O", 0.9281, 0.2859, 0.7895], ["O", 0.7141, 0.3463, 0.7568], ["O", 0.171, 0.5006, 0.7572]]}, "structure_after_r2scan": {"lattice_angstrom": [[9.228, 5.328, 0.0], [-9.228, 5.328, 0.0], [0.0, 0.0, 45.071]], "sites_fractional": [["Si", 0.0002, 0.5013, 0.6096], ["Si", 0.1661, 0.8391, 0.6089], ["Si", 0.0007, 0.0033, 0.6062], ["Si", 0.1695, 0.3328, 0.6067], ["Si", 0.3343, 0.6654, 0.6094], ["Si", 0.326, 0.1614, 0.6059], ["Si", 0.4998, 0.5052, 0.6082], ["Si", 0.6691, 0.8395, 0.6074], ["Si", 0.4989, 0.0001, 0.6095], ["Si", 0.6605, 0.3317, 0.6108], ["Si", 0.8367, 0.6664, 0.6078], ["Si", 0.8371, 0.1724, 0.609], ["C", 0.1682, 0.6704, 0.5966], ["C", 0.3337, 0.9992, 0.5939], ["C", 0.1654, 0.1667, 0.592], ["C", 0.335, 0.5028, 0.5938], ["C", 0.4985, 0.8329, 0.5948], ["C", 0.4959, 0.3347, 0.5955], ["C", 0.6684, 0.6691, 0.595], ["C", 0.8349, 0.005, 0.5939], ["C", 0.6668, 0.1683, 0.5957], ["C", 0.8312, 0.4969, 0.5952], ["C", 0.0003, 0.8349, 0.5935], ["C", 0.0023, 0.3367, 0.5945], ["Si", 0.1672, 0.6677, 0.5531], ["Si", 0.3333, 0.9991, 0.5521], ["Si", 0.1662, 0.1665, 0.5512], ["Si", 0.334, 0.5008, 0.552], ["Si", 0.4992, 0.833, 0.5526], ["Si", 0.4993, 0.3339, 0.5526], ["Si", 0.6667, 0.6668, 0.5524], ["Si", 0.8337, 0.0013, 0.5521], ["Si", 0.667, 0.1672, 0.5531], ["Si", 0.8327, 0.4984, 0.5529], ["Si", 0.0003, 0.8335, 0.552], ["Si", 0.9997, 0.3337, 0.5525], ["C", 0.1667, 0.5, 0.5383], ["C", 0.3333, 0.8333, 0.5383], ["C", 0.1667, 1.0, 0.5383], ["C", 0.3333, 0.3333, 0.5383], ["C", 0.5, 0.6667, 0.5383], ["C", 0.5, 0.1667, 0.5383], ["C", 0.6667, 0.5, 0.5383], ["C", 0.8333, 0.8333, 0.5383], ["C", 0.6667, 1.0, 0.5383], ["C", 0.8333, 0.3333, 0.5383], ["C", 0.0, 0.6667, 0.5383], ["C", 0.0, 0.1667, 0.5383], ["Si", 0.1667, 0.5, 0.4963], ["Si", 0.3333, 0.8333, 0.4963], ["Si", 0.1667, 1.0, 0.4963], ["Si", 0.3333, 0.3333, 0.4963], ["Si", 0.5, 0.6667, 0.4963], ["Si", 0.5, 0.1667, 0.4963], ["Si", 0.6667, 0.5, 0.4963], ["Si", 0.8333, 0.8333, 0.4963], ["Si", 0.6667, 1.0, 0.4963], ["Si", 0.8333, 0.3333, 0.4963], ["Si", 0.0, 0.6667, 0.4963], ["Si", 0.0, 0.1667, 0.4963], ["C", 0.1667, 0.6667, 0.4823], ["C", 0.3333, 0.0, 0.4823], ["C", 0.1667, 0.1667, 0.4823], ["C", 0.3333, 0.5, 0.4823], ["C", 0.5, 0.8333, 0.4823], ["C", 0.5, 0.3333, 0.4823], ["C", 0.6667, 0.6667, 0.4823], ["C", 0.8333, 0.0, 0.4823], ["C", 0.6667, 0.1667, 0.4823], ["C", 0.8333, 0.5, 0.4823], ["C", 0.0, 0.8333, 0.4823], ["C", 0.0, 0.3333, 0.4823], ["Si", 0.1667, 0.6667, 0.4404], ["Si", 0.3333, 0.0, 0.4404], ["Si", 0.1667, 0.1667, 0.4404], ["Si", 0.3333, 0.5, 0.4404], ["Si", 0.5, 0.8333, 0.4404], ["Si", 0.5, 0.3333, 0.4404], ["Si", 0.6667, 0.6667, 0.4404], ["Si", 0.8333, 0.0, 0.4404], ["Si", 0.6667, 0.1667, 0.4404], ["Si", 0.8333, 0.5, 0.4404], ["Si", 0.0, 0.8333, 0.4404], ["Si", 0.0, 0.3333, 0.4404], ["C", 1.0, 0.5, 0.4266], ["C", 0.1667, 0.8333, 0.4266], ["C", 0.0, 0.0, 0.4266], ["C", 0.1667, 0.3333, 0.4266], ["C", 0.3333, 0.6667, 0.4266], ["C", 0.3333, 0.1667, 0.4266], ["C", 0.5, 0.5, 0.4266], ["C", 0.6667, 0.8333, 0.4266], ["C", 0.5, 1.0, 0.4266], ["C", 0.6667, 0.3333, 0.4266], ["C", 0.8333, 0.6667, 0.4266], ["C", 0.8333, 0.1667, 0.4266], ["Si", 1.0, 0.5, 0.3846], ["Si", 0.1667, 0.8333, 0.3846], ["Si", 0.0, 0.0, 0.3846], ["Si", 0.1667, 0.3333, 0.3846], ["Si", 0.3333, 0.6667, 0.3846], ["Si", 0.3333, 0.1667, 0.3846], ["Si", 0.5, 0.5, 0.3846], ["Si", 0.6667, 0.8333, 0.3846], ["Si", 0.5, 1.0, 0.3846], ["Si", 0.6667, 0.3333, 0.3846], ["Si", 0.8333, 0.6667, 0.3846], ["Si", 0.8333, 0.1667, 0.3846], ["C", 0.1667, 0.6667, 0.3706], ["C", 0.3333, 0.0, 0.3706], ["C", 0.1667, 0.1667, 0.3706], ["C", 0.3333, 0.5, 0.3706], ["C", 0.5, 0.8333, 0.3706], ["C", 0.5, 0.3333, 0.3706], ["C", 0.6667, 0.6667, 0.3706], ["C", 0.8333, 0.0, 0.3706], ["C", 0.6667, 0.1667, 0.3706], ["C", 0.8333, 0.5, 0.3706], ["C", 0.0, 0.8333, 0.3706], ["C", 0.0, 0.3333, 0.3706], ["H", 0.1667, 0.6667, 0.3468], ["H", 0.3333, 0.0, 0.3468], ["H", 0.1667, 0.1667, 0.3468], ["H", 0.3333, 0.5, 0.3468], ["H", 0.5, 0.8333, 0.3468], ["H", 0.5, 0.3333, 0.3468], ["H", 0.6667, 0.6667, 0.3468], ["H", 0.8333, 0.0, 0.3468], ["H", 0.6667, 0.1667, 0.3468], ["H", 0.8333, 0.5, 0.3468], ["H", 0.0, 0.8333, 0.3468], ["H", 0.0, 0.3333, 0.3468], ["Si", 0.0019, 0.4981, 0.0008], ["Si", 0.1589, 0.8262, 0.9998], ["Si", 0.0048, 0.0013, 0.9999], ["Si", 0.1665, 0.3305, 0.9993], ["Si", 0.3324, 0.6671, 0.9982], ["Si", 0.3348, 0.1592, 0.9994], ["Si", 0.4919, 0.4923, 0.9994], ["Si", 0.6667, 0.829, 0.0004], ["Si", 0.5021, 0.9998, 0.9988], ["Si", 0.6687, 0.3408, 0.9999], ["Si", 0.8313, 0.6671, 0.0003], ["Si", 0.8334, 0.1645, 0.0004], ["C", 0.1669, 0.6653, 0.014], ["C", 0.3317, 0.9926, 0.0132], ["C", 0.1705, 0.1668, 0.0136], ["C", 0.3301, 0.4996, 0.0132], ["C", 0.5008, 0.8328, 0.0127], ["C", 0.4981, 0.3298, 0.0136], ["C", 0.6622, 0.6609, 0.0139], ["C", 0.8343, 0.9983, 0.0136], ["C", 0.6671, 0.1687, 0.0128], ["C", 0.8364, 0.5025, 0.014], ["C", 0.9979, 0.8327, 0.0141], ["C", 0.9998, 0.33, 0.0137], ["Si", 0.1671, 0.6666, 0.0557], ["Si", 0.333, 0.9982, 0.0554], ["Si", 0.1677, 0.167, 0.0555], ["Si", 0.3325, 0.5001, 0.0553], ["Si", 0.4995, 0.8329, 0.0553], ["Si", 0.4994, 0.3326, 0.0555], ["Si", 0.6656, 0.6652, 0.0557], ["Si", 0.8337, 0.9997, 0.0557], ["Si", 0.6665, 0.167, 0.0554], ["Si", 0.8339, 0.5007, 0.0558], ["Si", 0.9996, 0.8332, 0.0558], ["Si", 0.0002, 0.3326, 0.0557], ["C", 0.1667, 0.5, 0.0697], ["C", 0.3333, 0.8333, 0.0697], ["C", 0.1667, 1.0, 0.0697], ["C", 0.3333, 0.3333, 0.0697], ["C", 0.5, 0.6667, 0.0697], ["C", 0.5, 0.1667, 0.0697], ["C", 0.6667, 0.5, 0.0697], ["C", 0.8333, 0.8333, 0.0697], ["C", 0.6667, 1.0, 0.0697], ["C", 0.8333, 0.3333, 0.0697], ["C", 0.0, 0.6667, 0.0697], ["C", 0.0, 0.1667, 0.0697], ["Si", 0.1667, 0.5, 0.1117], ["Si", 0.3333, 0.8333, 0.1117], ["Si", 0.1667, 1.0, 0.1117], ["Si", 0.3333, 0.3333, 0.1117], ["Si", 0.5, 0.6667, 0.1117], ["Si", 0.5, 0.1667, 0.1117], ["Si", 0.6667, 0.5, 0.1117], ["Si", 0.8333, 0.8333, 0.1117], ["Si", 0.6667, 1.0, 0.1117], ["Si", 0.8333, 0.3333, 0.1117], ["Si", 0.0, 0.6667, 0.1117], ["Si", 0.0, 0.1667, 0.1117], ["C", 0.1667, 0.6667, 0.1257], ["C", 0.3333, 0.0, 0.1257], ["C", 0.1667, 0.1667, 0.1257], ["C", 0.3333, 0.5, 0.1257], ["C", 0.5, 0.8333, 0.1257], ["C", 0.5, 0.3333, 0.1257], ["C", 0.6667, 0.6667, 0.1257], ["C", 0.8333, 0.0, 0.1257], ["C", 0.6667, 0.1667, 0.1257], ["C", 0.8333, 0.5, 0.1257], ["C", 0.0, 0.8333, 0.1257], ["C", 0.0, 0.3333, 0.1257], ["Si", 0.1667, 0.6667, 0.1676], ["Si", 0.3333, 0.0, 0.1676], ["Si", 0.1667, 0.1667, 0.1676], ["Si", 0.3333, 0.5, 0.1676], ["Si", 0.5, 0.8333, 0.1676], ["Si", 0.5, 0.3333, 0.1676], ["Si", 0.6667, 0.6667, 0.1676], ["Si", 0.8333, 0.0, 0.1676], ["Si", 0.6667, 0.1667, 0.1676], ["Si", 0.8333, 0.5, 0.1676], ["Si", 0.0, 0.8333, 0.1676], ["Si", 0.0, 0.3333, 0.1676], ["C", 1.0, 0.5, 0.1814], ["C", 0.1667, 0.8333, 0.1814], ["C", 0.0, 0.0, 0.1814], ["C", 0.1667, 0.3333, 0.1814], ["C", 0.3333, 0.6667, 0.1814], ["C", 0.3333, 0.1667, 0.1814], ["C", 0.5, 0.5, 0.1814], ["C", 0.6667, 0.8333, 0.1814], ["C", 0.5, 1.0, 0.1814], ["C", 0.6667, 0.3333, 0.1814], ["C", 0.8333, 0.6667, 0.1814], ["C", 0.8333, 0.1667, 0.1814], ["Si", 1.0, 0.5, 0.2235], ["Si", 0.1667, 0.8333, 0.2235], ["Si", 0.0, 0.0, 0.2235], ["Si", 0.1667, 0.3333, 0.2235], ["Si", 0.3333, 0.6667, 0.2235], ["Si", 0.3333, 0.1667, 0.2235], ["Si", 0.5, 0.5, 0.2235], ["Si", 0.6667, 0.8333, 0.2235], ["Si", 0.5, 1.0, 0.2235], ["Si", 0.6667, 0.3333, 0.2235], ["Si", 0.8333, 0.6667, 0.2235], ["Si", 0.8333, 0.1667, 0.2235], ["C", 0.1667, 0.6667, 0.2374], ["C", 0.3333, 0.0, 0.2374], ["C", 0.1667, 0.1667, 0.2374], ["C", 0.3333, 0.5, 0.2374], ["C", 0.5, 0.8333, 0.2374], ["C", 0.5, 0.3333, 0.2374], ["C", 0.6667, 0.6667, 0.2374], ["C", 0.8333, 0.0, 0.2374], ["C", 0.6667, 0.1667, 0.2374], ["C", 0.8333, 0.5, 0.2374], ["C", 0.0, 0.8333, 0.2374], ["C", 0.0, 0.3333, 0.2374], ["H", 0.1667, 0.6667, 0.2612], ["H", 0.3333, 0.0, 0.2612], ["H", 0.1667, 0.1667, 0.2612], ["H", 0.3333, 0.5, 0.2612], ["H", 0.5, 0.8333, 0.2612], ["H", 0.5, 0.3333, 0.2612], ["H", 0.6667, 0.6667, 0.2612], ["H", 0.8333, 0.0, 0.2612], ["H", 0.6667, 0.1667, 0.2612], ["H", 0.8333, 0.5, 0.2612], ["H", 0.0, 0.8333, 0.2612], ["H", 0.0, 0.3333, 0.2612], ["O", 0.9974, 0.8739, 0.6875], ["Dy", 0.8409, 0.2787, 0.8696], ["Dy", 0.7878, 0.0184, 0.8068], ["O", 0.6803, 0.3632, 0.9637], ["Dy", 0.2325, 0.1654, 0.8025], ["O", 0.6783, 0.855, 0.6434], ["O", 0.3746, 0.0988, 0.8196], ["O", 0.7757, 0.934, 0.7058], ["O", 0.0076, 0.49, 0.7085], ["Dy", 0.1604, 0.6849, 0.8564], ["O", 0.6904, 0.7851, 0.8353], ["O", 0.9582, 0.458, 0.836], ["O", 0.8479, 0.667, 0.6436], ["O", 0.1731, 0.8838, 0.7748], ["Dy", 0.2254, 0.1933, 0.9312], ["Dy", 0.1753, 0.4968, 0.933], ["O", 0.9062, 0.378, 0.9116], ["Dy", 0.4477, 0.2961, 0.6724], ["O", 0.1643, 0.3275, 0.9623], ["O", 0.3236, 0.0724, 0.9019], ["O", 0.1829, 0.3306, 0.6421], ["Dy", 0.619, 0.7905, 0.74], ["O", 0.6896, 0.8228, 0.9041], ["Dy", 0.954, 0.7825, 0.798], ["O", 0.4801, 0.0365, 0.7541], ["O", 0.8486, 0.18, 0.6462], ["O", 0.6757, 0.8237, 0.9642], ["O", 0.2276, 0.5037, 0.8546], ["O", 0.2182, 0.0985, 0.6919], ["Dy", 0.6192, 0.8987, 0.8683], ["O", 0.7626, 0.5811, 0.9042], ["Dy", 0.4135, 0.9248, 0.8024], ["O", 0.5693, 0.8378, 0.7842], ["O", 0.3376, 0.6453, 0.6468], ["O", 0.5266, 0.7056, 0.6921], ["O", 0.1368, 0.8092, 0.9632], ["Dy", 0.1263, 0.4416, 0.8075], ["O", 0.6737, 0.3448, 0.8543], ["O", 0.2076, 0.2413, 0.8507], ["O", 0.5236, 0.5629, 0.753], ["O", 0.0019, 0.009, 0.8103], ["Dy", 0.5265, 0.6054, 0.8051], ["Dy", 0.0494, 0.3519, 0.6736], ["O", 0.8487, 0.0757, 0.8548], ["Dy", 0.3128, 0.9082, 0.9342], ["O", 0.4992, 0.5194, 0.6476], ["Dy", 0.6925, 0.211, 0.9378], ["Dy", 0.8464, 0.9941, 0.9365], ["O", 0.6385, 0.1001, 0.8924], ["O", 0.0265, 0.2305, 0.7169], ["O", 0.4915, 0.2251, 0.7159], ["Si", 0.5924, 0.1816, 0.7356], ["Dy", 0.6383, 0.6359, 0.9359], ["O", 0.4986, 0.9959, 0.6454], ["Dy", 0.7559, 0.3507, 0.808], ["Dy", 0.7577, 0.7519, 0.6749], ["O", 0.0104, 0.496, 0.9645], ["Dy", 0.7216, 0.5832, 0.8582], ["O", 0.6399, 0.0968, 0.8226], ["Dy", 0.9902, 0.0132, 0.7237], ["Dy", 0.2799, 0.0105, 0.7326], ["O", 0.4717, 0.4916, 0.8533], ["Dy", 0.0114, 0.0084, 0.8615], ["Si", 0.4112, 0.5823, 0.6698], ["O", 0.23, 0.6835, 0.8046], ["O", 0.9835, 0.7671, 0.8473], ["O", 0.1868, 0.7979, 0.7142], ["O", 0.1556, 0.858, 0.6463], ["O", 0.7054, 0.5516, 0.8047], ["O", 0.9275, 0.5758, 0.7711], ["O", 0.8265, 0.8126, 0.7577], ["O", 0.8258, 0.6698, 0.9635], ["Dy", 0.9171, 0.3239, 0.7417], ["O", 0.3248, 0.671, 0.9614], ["O", 0.8283, 0.1573, 0.9633], ["Si", 0.1339, 0.9915, 0.6628], ["O", 0.0258, 0.0784, 0.9054], ["O", 0.0138, 0.0103, 0.6427], ["O", 0.704, 0.1551, 0.716], ["O", 0.2014, 0.1546, 0.7529], ["Si", 0.3022, 0.4078, 0.8655], ["Dy", 0.0003, 0.6566, 0.6812], ["O", 0.511, 0.0094, 0.9616], ["O", 0.7774, 0.5958, 0.704], ["O", 0.0177, 0.0127, 0.9636], ["O", 0.3112, 0.4466, 0.6919], ["O", 0.0087, 0.5045, 0.646], ["O", 0.2922, 0.4005, 0.902], ["O", 0.6295, 0.3237, 0.6464], ["O", 0.3344, 0.1361, 0.9634], ["O", 0.3083, 0.3982, 0.7942], ["Dy", 0.7274, 0.5468, 0.749], ["O", 0.3937, 0.8738, 0.8539], ["Dy", 0.1412, 0.6717, 0.7541], ["Dy", 0.9419, 0.603, 0.9324], ["Dy", 0.2797, 0.3848, 0.7421], ["O", 0.2973, 0.1341, 0.6421], ["O", 0.476, 0.4802, 0.9634], ["O", 0.1607, 0.6897, 0.9066], ["Dy", 0.4707, 0.1213, 0.8635], ["Dy", 0.6708, 0.0216, 0.6729], ["O", 0.904, 0.2521, 0.7896], ["O", 0.6918, 0.3165, 0.7578], ["O", 0.1489, 0.4697, 0.7582]]}, "definitions": "The barrier for holes is the channel's valence edge less the insulator's, and that for electrons is the insulator's conduction edge less the channel's. By our own rule, the glass's valence edge passes over one filled level for every 20 anions, which in oxides usually puts it 0.2 to 0.7 eV under the highest, and with nitrogen can put it further. Its conduction edge passes over up to as many empty levels that are spread over fewer than ten atoms.", "run_times": ["r²SCAN and HSE06 on the channel's crystal in our DFT code (8 atoms): 8 s on 16 vCPUs (Intel Xeon).", "melt, quench and vibrations of the glass with PET-MAD, 6 runs (102 atoms): 1,871 to 2,344 s each on 4 vCPUs (AMD EPYC, Intel Xeon).", "r²SCAN relaxation of the glass in our DFT code, 6 runs (102 atoms): 235 to 372 s each on 16 vCPUs (AMD EPYC, Intel Xeon).", "levels of the glass in our DFT code, once with HSE06 and twice with dielectric-dependent PBE0, 6 runs (102 atoms): 291 to 630 s each on 16 vCPUs (AMD EPYC, Intel Xeon).", "melt and quench of the insulator on the channel with PET-MAD, 10 runs (272 atoms): 1,136 to 2,006 s each on 16 vCPUs (AMD EPYC).", "r²SCAN relaxation of the stack in our DFT code, 10 runs (368 atoms): 207 to 500 s each on 16 vCPUs (Intel Xeon)."]}